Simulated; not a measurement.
{"compound": "Sn(C6H11)3Cl", "formula": "C18H33ClSn", "g_per_mol": 403.6, "ligands_with_charges_guessed_from_their_bond_lengths": {"C6H11": "[CH-]1CCCCC1, bound by 1 C", "Cl": "[Cl-], bound by 1 Cl"}, "crystal": "The start is a measured structure (at 108 K, Ashrafomolouk Asadi et al., 2003, doi:10.1021/ic026272f; COD 4313810). As it's used here, it's in P2_1/c and is made of molecules, with 4 C18H33ClSn in a primitive cell.", "method": "Plane-wave PAW DFT in VASP 6.6.1, at 520 eV, without spin–orbit coupling. rev-vdW-DF2 relaxed the crystal, with its cell and in its starting symmetry unless a mode at Γ proved clearly unstable, and the free molecule. r²SCAN-D4, r²SCAN+rVV10 and, in all but the dearest crystals, PBE0-D4 are single points on those structures. The compound is taken to stay this crystal and to evaporate whole: melting, other crystal forms, the loss of a ligand and decomposition weren't calculated, so a value doesn't show that it can be sublimed. Each molecule is in a cube that keeps it over 9 Å from its images, with a dipole correction. The crystal's k-mesh is 2×2×1 for its energies, in a primitive cell of 10.8×11.1×16.7 Å, and repeats over at least 10.5 Å for its relaxation. PBE0's exact exchange is cut off at 7 Å in both phases. No larger or smaller molecule was tried in the vapour. Its vibrations weren't calculated, so it has no vapour pressure, and the crystal's stability is untested.", "known_errors": ["In a check against measurements, rev-vdW-DF2 met our marks for enthalpies and temperatures, but missed our mark for changes between like compounds. They're mostly halides, carbonyls, cyclopentadienyls and β-diketonates, with no amide or alkoxide. Some vibrations, single points and gases' shapes were redone after its first scores.", "On 69 measured crystals the enthalpy's mean error was 13% in rev-vdW-DF2, 13% in r²SCAN-D4, 19% in r²SCAN+rVV10 and 11% in PBE0-D4, with biases of +8%, +3%, +17% and +3%. Part of that is the measurements', as two of one compound differ by 13% on average, in the 39 that have several. In rev-vdW-DF2 the change between 92 like pairs was off by 14 kJ/mol (81% of its mean size), with the right sign in 40 of the 53 changes of 10 kJ/mol or more.", "On 29, the kelvins at which a measured pressure is reached were off by 8%, 12%, 8% and 12%, in that order of methods, and the pressures by a mean 1.0, 1.6, 1.0 and 1.7 powers of ten. For the 16 metal-organics, hypothetical packings included, log10 of the calculated pressure over the measured one averaged +1.2, +1.9, +0.1 and +2.4, and 9 M(acac)3's entropies of sublimation were 12 to 20% too high, which r²SCAN+rVV10's high enthalpies offset.", "Hypothetical packings were off by 24% in 25 enthalpies and 15% in 6 temperatures, in rev-vdW-DF2. The worst temperature, ZrBr4's, was off by -44%.", "A second DFT program, our DFT code, repeated 44 early crystals' static energies on the same structures. It differed by a mean 1.5% in r²SCAN+rVV10, but was always lower in rev-vdW-DF2: by 4 to 7% for compounds with carbon, and by up to 18% for halides.", "In small crystals, 680 eV (six tested) or finer grids (five) moved the static energies by 0.6% at most. Another 3 Å on the least vacuum and the mesh's least repeat (eleven) moved them by up to 0.3%, or 2% in SbI3. A larger cell for the vibrations moved six crystals' entropies by up to 1.6%, and their lowest optical modes by up to 7%, but in 39 whose first cell had forces of over 0.04 eV/Å it moved the entropy by up to 6%, and in 17 of those a low mode by 10 to 58%. ", "For a random 30 early molecules of over 35 atoms, a longer search of the gas's shapes, from another seed, gained at most 0.6 kJ/mol (0.3% of the static energy). "], "spin": {"net_unpaired_electrons": "0", "about": "No other spin of the crystal's own molecule was calculated."}, "sublimation": [{"change": "Sn(C6H11)3Cl, crystal → Sn(C6H11)3Cl, gas", "static_energy_kJ_per_mol": {"rev-vdW-DF2": 144.6, "r²SCAN-D4": 125.0, "r²SCAN+rVV10": 144.6, "PBE0-D4": 121.3, "range": "23.3 kJ/mol, 17% of their mean size"}, "enthalpy_at_298_K_kJ_per_mol_guessed_as_2RT_less": {"rev-vdW-DF2": 139.6, "r²SCAN-D4": 120.0, "r²SCAN+rVV10": 139.7, "PBE0-D4": 116.4, "range": "23.3 kJ/mol, 18% of their mean size"}}], "parts_of_the_first_static_energy_kJ_per_mol": {"parting_the_rigid_molecules_in_rev-vdW-DF2": 162.5, "the_D4_term_of_r²SCAN-D4": 81.8, "the_D4_term_of_PBE0-D4": 132.9}, "in_rev-vdW-DF2": {"mean_bonds_Å": {"measured": {"Sn–Cl": 2.466, "Sn–C": 2.169}, "relaxed_crystal": {"Sn–Cl": 2.487, "Sn–C": 2.196}, "gas": {"Sn–Cl": 2.4, "Sn–C": 2.186}}, "crystal": {"density_g_per_cm3": 1.452, "short_contacts_between_molecules_Å": {"H···H": 2.12, "Cl···C": 3.33, "Cl···H": 2.81, "Sn···Cl": 3.1}, "space_group": "P2_1/c", "hall_symbol": "-P 2ybc", "cell_Å_and_degrees": [10.765, 16.689, 11.055, 90.0, 111.621, 90.0], "fractional_sites": "Sn 0.0188 0.7426 0.3481; Cl 0.0216 0.7262 0.5727; C 0.3170 0.9891 0.4734; C 0.2969 0.4919 0.4499; C 0.5236 0.7407 0.2495; C 0.3152 0.9394 0.3562; C 0.1790 0.9911 0.4834; C 0.3387 0.5595 0.3792; C 0.1450 0.4824 0.3953; C 0.5861 0.8187 0.2259; C 0.5845 0.6682 0.2068; C 0.2616 0.8544 0.3599; C 0.1249 0.9061 0.4859; C 0.2694 0.6386 0.3877; C 0.0756 0.5606 0.4069; C 0.7389 0.8175 0.2945; C 0.7375 0.6668 0.2733; C 0.1219 0.8584 0.3664; C 0.1169 0.6291 0.3372; C 0.8004 0.7453 0.2513; H 0.3525 0.0506 0.4678; H 0.3895 0.9622 0.5633; H 0.3314 0.5059 0.5553; H 0.3452 0.4350 0.4411; H 0.5414 0.7353 0.3546; H 0.4140 0.7417 0.1975; H 0.4162 0.9366 0.3526; H 0.2503 0.9690 0.2651; H 0.1085 0.0240 0.3989; H 0.1833 0.0244 0.5712; H 0.3108 0.5428 0.2755; H 0.4480 0.5676 0.4189; H 0.1136 0.4328 0.4438; H 0.1125 0.4661 0.2910; H 0.5605 0.8262 0.1199; H 0.5436 0.8710 0.2586; H 0.5422 0.6119 0.2277; H 0.5574 0.6706 0.0999; H 0.2594 0.8207 0.2733; H 0.3307 0.8224 0.4463; H 0.0249 0.9091 0.4917; H 0.1898 0.8750 0.5752; H 0.3061 0.6582 0.4908; H 0.2981 0.6856 0.3330; H 0.1032 0.5756 0.5111; H 0.9661 0.5522 0.3672; H 0.7814 0.8740 0.2750; H 0.7642 0.8148 0.4012; H 0.7642 0.6572 0.3790; H 0.7779 0.6152 0.2370; H 0.0553 0.8893 0.2776; H 0.0795 0.6166 0.2315; H 0.7840 0.7515 0.1468"}, "gas": {"Sn(C6H11)3Cl": {"search": "The learned potential OrbMol-v2 relaxed 32 shaken starts, with any groups turned, and no other isomer tried. DFT relaxed the shape that it has in the crystal's start, and the potential's lowest. The second ended lower, by 2.2 kJ/mol.", "ligand_atoms_at_bonding_distance": "Sn has 3 C and 1 Cl", "dipole_D": 3.62, "structure_Å": "Sn -0.415 -0.245 -0.279; Cl -2.204 -1.301 -1.482; C -2.017 3.310 2.868; C 2.219 -3.464 2.516; C 2.906 1.989 -3.294; C -2.989 2.813 1.794; C -1.214 2.152 3.468; C 2.984 -2.667 1.455; C 0.855 -3.921 1.990; C 1.930 0.988 -3.920; C 2.209 2.864 -2.248; C -2.252 2.030 0.698; C -0.471 1.365 2.378; C 2.160 -1.471 0.955; C 0.024 -2.730 1.492; C 1.254 0.125 -2.845; C 1.533 2.007 -1.167; C -1.441 0.872 1.294; C 0.788 -1.925 0.434; C 0.559 0.997 -1.791; H -2.562 3.850 3.661; H -1.318 4.039 2.415; H 2.068 -2.827 3.408; H 2.815 -4.331 2.847; H 3.733 1.435 -2.809; H 3.366 2.618 -4.074; H -3.540 3.660 1.350; H -3.744 2.153 2.261; H -1.903 1.466 3.997; H -0.499 2.526 4.221; H 3.213 -3.327 0.597; H 3.952 -2.319 1.855; H 0.303 -4.469 2.772; H 1.006 -4.629 1.153; H 1.152 1.538 -4.480; H 2.452 0.345 -4.650; H 2.928 3.561 -1.785; H 1.439 3.484 -2.746; H -2.970 1.653 -0.050; H -1.573 2.723 0.164; H 0.075 0.520 2.832; H 0.294 2.026 1.925; H 2.027 -0.758 1.793; H 2.720 -0.931 0.171; H -0.212 -2.078 2.357; H -0.941 -3.080 1.087; H 0.532 -0.568 -3.309; H 2.027 -0.502 -2.357; H 2.319 1.471 -0.599; H 1.013 2.659 -0.443; H -2.140 0.141 1.743; H 0.936 -2.559 -0.461; H -0.271 1.548 -2.274"}}}, "doubts": ["Some of these results are doubtful; see the notes after them."], "notes_on_the_results": {"doubts": ["The crystal's energy on its relaxation's coarser mesh and grids differs by 4% of the static energy, so the crystal's structure and any entropy are less sure."]}, "run_times": ["r²SCAN single point on a molecule, to choose its spin, in VASP (53 atoms): 97 s on 16 vCPUs (Intel Xeon).", "rev-vdW-DF2 relaxation of a crystal and its cell in VASP (212 atoms): 738 s on 32 vCPUs (AMD EPYC).", "single points on a crystal, up to r²SCAN+rVV10, in VASP (212 atoms): 961 s on 32 vCPUs (AMD EPYC).", "single points on a crystal, up to PBE0, in VASP (212 atoms): 5,934 s on 32 vCPUs (AMD EPYC).", "rev-vdW-DF2 single point on a molecule in its crystal's shape, in VASP (53 atoms): 272 s on 16 vCPUs (AMD EPYC).", "a search of a molecule's shapes, with the learned potential OrbMol-v2 (53 atoms): 168 s on 8 vCPUs (AMD EPYC).", "rev-vdW-DF2 relaxation of a molecule in VASP, 2 runs (53 atoms): 572 to 1,517 s each on 16 vCPUs (AMD EPYC, Intel Xeon).", "single points on a molecule, up to r²SCAN+rVV10, in VASP (53 atoms): 642 s on 16 vCPUs (AMD EPYC).", "single points on a molecule, up to PBE0, in VASP (53 atoms): 483 s on 16 vCPUs (AMD EPYC)."]}